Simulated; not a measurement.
{"material": "amorphous Ga₀.₈Hf₀.₂O₁.₃₇N₀.₁₅ on Si", "family": "amorphous insulators on silicon, germanium and other cubic channels", "design": {"channel": "Si", "host": "Ga", "guest": "Hf", "share": 0.2, "nitrogen": 0.1}, "what": "one periodic stack of amorphous Ga₀.₈Hf₀.₂O₁.₃₇N₀.₁₅ and Si(001), with two interfaces", "formula": "Ga44Hf11N10O89Si88", "method": "A stack is periodic, with two abrupt interfaces on Si(001), and has no native oxide, interlayer, hydrogen or fixed charge. The insulator has just enough extra anions to take the electrons of the faces' cut bonds. The insulator was melted and quenched between the faces by the learned potential PET-MAD, with every mass set to 25 u, under restraints that keep the channel whole, its back bonds free of anions, the anions apart and the film unpolarised. Then r²SCAN relaxed it for up to about eight steps at one k-point, with the channel's inner planes held, and lined up the two sides by the potentials at their atoms. The insulator's edges are medians over 6 cells of the glass alone, which PET-MAD quenched and r²SCAN relaxed. They are from PBE0 with 1/ε∞ of exact exchange, in one snapshot of PET-MAD's zero-point and 300 K vibrations. The channel's edges are HSE06's at r²SCAN's lattice, with the valence edge raised as spin–orbit coupling raises r²SCAN's. The code is our DFT code, but for the channel's lattice and spin–orbit shift and the glass's ε∞, which are VASP's.", "check_against_measurements": {"summary": "This method failed its check, against internal photoemission from one group on 12 channels and photoemission from seven groups on silicon. Between channels, a change in the insulator's conduction edge over the channel's valence edge was 0.68 eV off (root mean square), where 0.5 was allowed and predicting no change gives 0.70. A change of insulator was 0.69 eV off for electrons, against 0.64, and 0.87 for holes, against 0.92. Without silica, both were about twice as far off as predicting no change. Against internal photoemission, the conduction edges of insulators other than silica lay 0.5 eV too low on silicon, on average, and 0.5 eV too high on germanium. Barriers for holes were 0.7 eV too high on average, and Al₂O₃'s and HfO₂'s on silicon 0.9 to 2.3 eV too high. Nine of the alloy channels weren't compared, SiGe among them. The channel's gap, which the barrier for electrons subtracts, is unchecked, as are the density, the permittivity and the bonds.", "properties": {}}, "caveats": ["The potential feels no long-range field, and it sets where the ions near the interface end up, and so the interface's dipole. Melting eight pairs again in r²SCAN moved their mean barriers by up to 0.7 eV, and the standard errors leave that out.", "A stack has a gap if r²SCAN gives it over 0.3 eV at its one k-point. The others are averaged in, and the mean is unsound if they are the majority.", "By our own rule, a cell is partly crystallised if its cations' strongest Bragg peak is over half a perfect crystal's. Glassy ones have 0.15 to 0.4 of it, and some lie between.", "The hybrid's gaps of these glasses can miss those of real films by about 2 eV either way. Silica's is 9.9 eV against a measured 8.9 (Afanas'ev and Stesmans, 2000)."], "this_stack": {"electron_barrier_ev": null, "hole_barrier_ev": null, "r2scan_gap_at_one_k_point_ev": 0.032}, "mean_of_all_stacks": {"electron_barrier_ev": null, "hole_barrier_ev": null, "percent_with_a_gap": 20.0}, "partly_crystallised": false, "strongest_bragg_peak_of_the_cations": 0.262, "mean_atom_of_the_channel_faces": {"bonds_to_insulator_anions": 2.0, "bonds_to_insulator_cations": 0.25, "bonds_along_the_face": 0.0, "share_with_under_four_bonds": 0.0}, "largest_force_left_ev_angstrom": 0.112, "quench_ps": 15.0, "structure_from_learned_potential": {"lattice_angstrom": [[10.88, 0.0, 0.0], [0.0, 10.88, 0.0], [0.0, 0.0, 33.04]], "sites_fractional": [["Si", 0.9987, 0.9756, 0.4161], ["Si", 0.2733, 0.27, 0.4177], ["Si", 0.9767, 0.4888, 0.4125], ["Si", 0.2729, 0.7806, 0.407], ["Si", 0.4911, 0.9814, 0.4115], ["Si", 0.7729, 0.2753, 0.4201], ["Si", 0.4878, 0.4652, 0.4119], ["Si", 0.788, 0.7774, 0.4168], ["Si", 0.1266, 0.3753, 0.3751], ["Si", 0.3758, 0.1256, 0.3731], ["Si", 0.1269, 0.8811, 0.3673], ["Si", 0.3793, 0.6192, 0.3728], ["Si", 0.6278, 0.3616, 0.371], ["Si", 0.8768, 0.1213, 0.3778], ["Si", 0.6396, 0.8778, 0.3725], ["Si", 0.8674, 0.6245, 0.371], ["Si", 0.0013, 0.2468, 0.3331], ["Si", 0.2535, 0.0061, 0.3288], ["Si", 0.9987, 0.7478, 0.3298], ["Si", 0.2492, 0.4998, 0.331], ["Si", 0.4994, 0.2449, 0.3296], ["Si", 0.7548, 0.0063, 0.3308], ["Si", 0.5063, 0.7494, 0.3317], ["Si", 0.7453, 0.4975, 0.3299], ["Si", 0.125, 0.125, 0.2881], ["Si", 0.375, 0.375, 0.2881], ["Si", 0.125, 0.625, 0.2881], ["Si", 0.375, 0.875, 0.2881], ["Si", 0.625, 0.125, 0.2881], ["Si", 0.875, 0.375, 0.2881], ["Si", 0.625, 0.625, 0.2881], ["Si", 0.875, 0.875, 0.2881], ["Si", 0.0, 0.0, 0.247], ["Si", 0.25, 0.25, 0.247], ["Si", 0.0, 0.5, 0.247], ["Si", 0.25, 0.75, 0.247], ["Si", 0.5, 0.0, 0.247], ["Si", 0.75, 0.25, 0.247], ["Si", 0.5, 0.5, 0.247], ["Si", 0.75, 0.75, 0.247], ["Si", 0.125, 0.375, 0.2058], ["Si", 0.375, 0.125, 0.2058], ["Si", 0.125, 0.875, 0.2058], ["Si", 0.375, 0.625, 0.2058], ["Si", 0.625, 0.375, 0.2058], ["Si", 0.875, 0.125, 0.2058], ["Si", 0.625, 0.875, 0.2058], ["Si", 0.875, 0.625, 0.2058], ["Si", 0.0, 0.25, 0.1646], ["Si", 0.25, 0.0, 0.1646], ["Si", 0.0, 0.75, 0.1646], ["Si", 0.25, 0.5, 0.1646], ["Si", 0.5, 0.25, 0.1646], ["Si", 0.75, 0.0, 0.1646], ["Si", 0.5, 0.75, 0.1646], ["Si", 0.75, 0.5, 0.1646], ["Si", 0.125, 0.125, 0.1235], ["Si", 0.375, 0.375, 0.1235], ["Si", 0.125, 0.625, 0.1235], ["Si", 0.375, 0.875, 0.1235], ["Si", 0.625, 0.125, 0.1235], ["Si", 0.875, 0.375, 0.1235], ["Si", 0.625, 0.625, 0.1235], ["Si", 0.875, 0.875, 0.1235], ["Si", 0.0014, 0.9974, 0.081], ["Si", 0.249, 0.249, 0.0814], ["Si", 0.999, 0.5008, 0.0798], ["Si", 0.2474, 0.7494, 0.0807], ["Si", 0.4992, 0.0013, 0.0805], ["Si", 0.7507, 0.2494, 0.0808], ["Si", 0.4984, 0.5006, 0.0839], ["Si", 0.7498, 0.7524, 0.0822], ["Si", 0.1268, 0.3738, 0.0387], ["Si", 0.3687, 0.1203, 0.0386], ["Si", 0.1167, 0.8645, 0.0375], ["Si", 0.3741, 0.6199, 0.0417], ["Si", 0.6202, 0.3783, 0.0424], ["Si", 0.8803, 0.1268, 0.0392], ["Si", 0.6292, 0.8785, 0.0396], ["Si", 0.8681, 0.6272, 0.0394], ["Si", 0.0254, 0.23, 0.996], ["Si", 0.2242, 0.0069, 0.9969], ["Si", 0.9668, 0.7615, 0.9926], ["Si", 0.2713, 0.4795, 0.9968], ["Si", 0.4763, 0.2733, 0.0018], ["Si", 0.7765, 0.983, 0.9973], ["Si", 0.5184, 0.7293, 0.0031], ["Si", 0.7205, 0.5216, 0.9994], ["O", 0.2931, 0.8978, 0.6065], ["Ga", 0.8537, 0.2387, 0.634], ["Ga", 0.8033, 0.165, 0.8538], ["O", 0.2553, 0.585, 0.7394], ["O", 0.6784, 0.2175, 0.8179], ["N", 0.4497, 0.0946, 0.5976], ["O", 0.4257, 0.3249, 0.7879], ["O", 0.3311, 0.6382, 0.6538], ["Ga", 0.9298, 0.6846, 0.6026], ["Hf", 0.0965, 0.139, 0.5046], ["O", 0.6692, 0.411, 0.756], ["O", 0.3154, 0.0631, 0.7488], ["O", 0.1968, 0.8456, 0.7053], ["O", 0.1116, 0.3066, 0.5299], ["O", 0.0363, 0.9518, 0.902], ["N", 0.1207, 0.1156, 0.9791], ["O", 0.8159, 0.9239, 0.7013], ["O", 0.0148, 0.542, 0.5767], ["O", 0.99, 0.2257, 0.6719], ["O", 0.2259, 0.5396, 0.9546], ["Hf", 0.7727, 0.2269, 0.524], ["O", 0.4033, 0.9388, 0.518], ["Ga", 0.3617, 0.2684, 0.6749], ["O", 0.5902, 0.513, 0.4434], ["O", 0.7333, 0.5617, 0.8749], ["O", 0.4028, 0.1114, 0.8275], ["O", 0.8402, 0.4096, 0.5237], ["O", 0.4256, 0.1939, 0.5223], ["O", 0.7651, 0.8083, 0.7717], ["Ga", 0.302, 0.2231, 0.7658], ["Ga", 0.7219, 0.4824, 0.5554], ["Ga", 0.75, 0.5481, 0.7764], ["Hf", 0.557, 0.5575, 0.86], ["O", 0.9008, 0.261, 0.757], ["O", 0.9218, 0.1362, 0.5142], ["O", 0.1599, 0.024, 0.5529], ["Ga", 0.3572, 0.8203, 0.4795], ["Ga", 0.7936, 0.8837, 0.827], ["Ga", 0.0642, 0.3548, 0.8494], ["N", 0.8718, 0.8758, 0.9737], ["O", 0.1499, 0.4777, 0.8179], ["Ga", 0.668, 0.4753, 0.694], ["O", 0.4018, 0.5953, 0.8127], ["O", 0.1487, 0.7259, 0.8034], ["O", 0.1634, 0.2082, 0.7992], ["O", 0.4929, 0.4372, 0.698], ["O", 0.408, 0.3589, 0.6264], ["O", 0.6553, 0.0755, 0.5397], ["O", 0.8039, 0.9985, 0.8722], ["O", 0.6111, 0.5748, 0.5284], ["N", 0.9903, 0.4764, 0.8884], ["O", 0.7466, 0.0499, 0.9519], ["Ga", 0.456, 0.016, 0.7242], ["Ga", 0.5222, 0.0626, 0.5034], ["O", 0.3733, 0.9144, 0.8768], ["O", 0.6103, 0.5809, 0.6505], ["Ga", 0.5049, 0.992, 0.8562], ["O", 0.573, 0.1258, 0.8807], ["O", 0.629, 0.624, 0.805], ["O", 0.8934, 0.2742, 0.5834], ["O", 0.6873, 0.1348, 0.7331], ["Hf", 0.3453, 0.7885, 0.9168], ["N", 0.7636, 0.336, 0.6763], ["Hf", 0.8614, 0.7485, 0.7173], ["O", 0.2557, 0.9506, 0.9503], ["O", 0.1807, 0.1792, 0.8842], ["N", 0.7377, 0.0986, 0.6349], ["Ga", 0.511, 0.2503, 0.8368], ["Ga", 0.4702, 0.286, 0.5734], ["O", 0.4918, 0.6532, 0.7351], ["Ga", 0.635, 0.698, 0.6092], ["O", 0.7711, 0.4582, 0.9593], ["N", 0.3846, 0.3709, 0.437], ["O", 0.0015, 0.4801, 0.7227], ["O", 0.1409, 0.9599, 0.8231], ["O", 0.9776, 0.2939, 0.9551], ["O", 0.0184, 0.7445, 0.7447], ["O", 0.6654, 0.8677, 0.6131], ["O", 0.9126, 0.7726, 0.852], ["Hf", 0.8375, 0.9259, 0.639], ["O", 0.7572, 0.5993, 0.7219], ["Ga", 0.1018, 0.5875, 0.9204], ["Ga", 0.0915, 0.0877, 0.6839], ["Ga", 0.9219, 0.3418, 0.7077], ["O", 0.0648, 0.041, 0.7391], ["O", 0.4447, 0.7951, 0.9671], ["Ga", 0.3012, 0.7229, 0.6049], ["O", 0.6086, 0.8782, 0.8311], ["O", 0.0089, 0.6842, 0.9535], ["O", 0.5546, 0.0443, 0.4512], ["Ga", 0.6188, 0.0367, 0.595], ["Hf", 0.0777, 0.5741, 0.7666], ["O", 0.3745, 0.374, 0.9861], ["N", 0.9256, 0.8432, 0.4326], ["Ga", 0.6534, 0.174, 0.9268], ["O", 0.0725, 0.0397, 0.4534], ["Ga", 0.7424, 0.9788, 0.7501], ["O", 0.7736, 0.6148, 0.5885], ["O", 0.3961, 0.4174, 0.5384], ["O", 0.7181, 0.7448, 0.4592], ["O", 0.4438, 0.6829, 0.4924], ["Hf", 0.5304, 0.7707, 0.7824], ["O", 0.7261, 0.2408, 0.4662], ["O", 0.2319, 0.2252, 0.4652], ["O", 0.2791, 0.6472, 0.5542], ["O", 0.2085, 0.7561, 0.4537], ["O", 0.6386, 0.3292, 0.5658], ["Hf", 0.1686, 0.8819, 0.7636], ["Ga", 0.8748, 0.387, 0.9241], ["Ga", 0.8851, 0.5952, 0.8565], ["O", 0.5109, 0.388, 0.8665], ["O", 0.0233, 0.9908, 0.642], ["Ga", 0.2334, 0.0981, 0.8392], ["Ga", 0.6616, 0.1849, 0.6801], ["Ga", 0.6053, 0.6402, 0.4766], ["O", 0.294, 0.3327, 0.7219], ["O", 0.8505, 0.0262, 0.7933], ["Ga", 0.1431, 0.0707, 0.9247], ["N", 0.186, 0.7044, 0.8848], ["O", 0.4751, 0.6636, 0.5911], ["Ga", 0.9877, 0.3868, 0.5543], ["Ga", 0.8744, 0.9497, 0.9216], ["O", 0.6185, 0.6271, 0.9868], ["O", 0.4288, 0.9022, 0.6814], ["O", 0.5455, 0.2149, 0.964], ["O", 0.7788, 0.2601, 0.9005], ["O", 0.3529, 0.8249, 0.7665], ["Ga", 0.4379, 0.5857, 0.54], ["Ga", 0.7325, 0.2594, 0.7679], ["O", 0.9164, 0.8599, 0.5871], ["N", 0.3863, 0.8748, 0.427], ["Ga", 0.0804, 0.8316, 0.8599], ["O", 0.5745, 0.9288, 0.7504], ["O", 0.4558, 0.6645, 0.8937], ["O", 0.0349, 0.7526, 0.5165], ["Ga", 0.3313, 0.0111, 0.5626], ["O", 0.8807, 0.3796, 0.4267], ["Ga", 0.1143, 0.6515, 0.5485], ["Ga", 0.0318, 0.7339, 0.4623], ["Ga", 0.361, 0.3266, 0.4915], ["Hf", 0.4063, 0.4828, 0.7531], ["Hf", 0.3405, 0.7408, 0.7068], ["Ga", 0.4529, 0.5163, 0.6467], ["Ga", 0.2494, 0.6248, 0.8364], ["Ga", 0.3699, 0.0144, 0.6438], ["O", 0.0259, 0.5683, 0.4506], ["O", 0.1147, 0.7441, 0.6009], ["O", 0.9025, 0.5531, 0.8004], ["O", 0.2519, 0.1281, 0.6636], ["O", 0.4905, 0.152, 0.6858], ["O", 0.9558, 0.2249, 0.8352], ["Ga", 0.9971, 0.1398, 0.7832], ["O", 0.8783, 0.7386, 0.6554], ["Ga", 0.0831, 0.9149, 0.5931]]}, "structure_after_r2scan": {"lattice_angstrom": [[10.88, 0.0, 0.0], [0.0, 10.88, 0.0], [0.0, 0.0, 33.04]], "sites_fractional": [["Si", 0.9983, 0.9773, 0.4151], ["Si", 0.2724, 0.272, 0.4161], ["Si", 0.9757, 0.491, 0.4125], ["Si", 0.2721, 0.7827, 0.406], ["Si", 0.491, 0.9843, 0.4103], ["Si", 0.772, 0.278, 0.4184], ["Si", 0.4865, 0.4691, 0.4115], ["Si", 0.7871, 0.779, 0.4157], ["Si", 0.1251, 0.3772, 0.3747], ["Si", 0.375, 0.1276, 0.3724], ["Si", 0.126, 0.883, 0.3667], ["Si", 0.3782, 0.6214, 0.3726], ["Si", 0.6266, 0.3651, 0.3707], ["Si", 0.8757, 0.123, 0.3776], ["Si", 0.6394, 0.8791, 0.3719], ["Si", 0.8671, 0.626, 0.3706], ["Si", 0.0008, 0.2478, 0.3328], ["Si", 0.254, 0.0061, 0.3284], ["Si", 0.9987, 0.7482, 0.3295], ["Si", 0.2495, 0.5001, 0.3309], ["Si", 0.5001, 0.2464, 0.3293], ["Si", 0.7551, 0.0068, 0.3304], ["Si", 0.5059, 0.7499, 0.3315], ["Si", 0.7461, 0.4983, 0.3297], ["Si", 0.125, 0.125, 0.2881], ["Si", 0.375, 0.375, 0.2881], ["Si", 0.125, 0.625, 0.2881], ["Si", 0.375, 0.875, 0.2881], ["Si", 0.625, 0.125, 0.2881], ["Si", 0.875, 0.375, 0.2881], ["Si", 0.625, 0.625, 0.2881], ["Si", 0.875, 0.875, 0.2881], ["Si", 0.0, 0.0, 0.247], ["Si", 0.25, 0.25, 0.247], ["Si", 0.0, 0.5, 0.247], ["Si", 0.25, 0.75, 0.247], ["Si", 0.5, 0.0, 0.247], ["Si", 0.75, 0.25, 0.247], ["Si", 0.5, 0.5, 0.247], ["Si", 0.75, 0.75, 0.247], ["Si", 0.125, 0.375, 0.2058], ["Si", 0.375, 0.125, 0.2058], ["Si", 0.125, 0.875, 0.2058], ["Si", 0.375, 0.625, 0.2058], ["Si", 0.625, 0.375, 0.2058], ["Si", 0.875, 0.125, 0.2058], ["Si", 0.625, 0.875, 0.2058], ["Si", 0.875, 0.625, 0.2058], ["Si", 0.0, 0.25, 0.1646], ["Si", 0.25, 0.0, 0.1646], ["Si", 0.0, 0.75, 0.1646], ["Si", 0.25, 0.5, 0.1646], ["Si", 0.5, 0.25, 0.1646], ["Si", 0.75, 0.0, 0.1646], ["Si", 0.5, 0.75, 0.1646], ["Si", 0.75, 0.5, 0.1646], ["Si", 0.125, 0.125, 0.1235], ["Si", 0.375, 0.375, 0.1235], ["Si", 0.125, 0.625, 0.1235], ["Si", 0.375, 0.875, 0.1235], ["Si", 0.625, 0.125, 0.1235], ["Si", 0.875, 0.375, 0.1235], ["Si", 0.625, 0.625, 0.1235], ["Si", 0.875, 0.875, 0.1235], ["Si", 0.9992, 0.9991, 0.0815], ["Si", 0.2485, 0.2505, 0.0813], ["Si", 0.9995, 0.5015, 0.0803], ["Si", 0.2475, 0.7491, 0.0815], ["Si", 0.4991, 0.0018, 0.0809], ["Si", 0.7493, 0.2502, 0.0816], ["Si", 0.4972, 0.5016, 0.0836], ["Si", 0.7484, 0.7534, 0.082], ["Si", 0.1266, 0.3777, 0.0381], ["Si", 0.3708, 0.1221, 0.0388], ["Si", 0.1136, 0.8625, 0.0394], ["Si", 0.3736, 0.6236, 0.041], ["Si", 0.6185, 0.3761, 0.0428], ["Si", 0.8786, 0.13, 0.0395], ["Si", 0.6251, 0.879, 0.0387], ["Si", 0.8693, 0.6278, 0.0401], ["Si", 0.0283, 0.2283, 0.9973], ["Si", 0.2244, 0.0027, 0.0015], ["Si", 0.9648, 0.7656, 0.9941], ["Si", 0.27, 0.4868, 0.9965], ["Si", 0.4725, 0.278, 0.0013], ["Si", 0.7728, 0.987, 0.999], ["Si", 0.5224, 0.7244, 0.0018], ["Si", 0.7238, 0.5178, 0.0022], ["O", 0.2941, 0.9047, 0.6049], ["Ga", 0.8615, 0.2472, 0.6329], ["Ga", 0.8097, 0.1774, 0.8557], ["O", 0.2865, 0.5765, 0.734], ["O", 0.6865, 0.2134, 0.8175], ["N", 0.4541, 0.0996, 0.5965], ["O", 0.4395, 0.3105, 0.7883], ["O", 0.3391, 0.6474, 0.6532], ["Ga", 0.9326, 0.6892, 0.6011], ["Hf", 0.0973, 0.1424, 0.503], ["O", 0.6542, 0.4111, 0.7579], ["O", 0.3301, 0.0594, 0.7485], ["O", 0.2022, 0.82, 0.7141], ["O", 0.1134, 0.3128, 0.5271], ["O", 0.0346, 0.9561, 0.9046], ["N", 0.124, 0.1111, 0.9827], ["O", 0.8379, 0.9269, 0.7002], ["O", 0.017, 0.5487, 0.5743], ["O", 0.9961, 0.2335, 0.671], ["O", 0.2256, 0.5548, 0.9544], ["Hf", 0.7724, 0.2329, 0.5218], ["O", 0.4064, 0.942, 0.5171], ["Ga", 0.3758, 0.2798, 0.6746], ["O", 0.5861, 0.5134, 0.4444], ["O", 0.703, 0.6144, 0.8838], ["O", 0.4063, 0.1057, 0.8283], ["O", 0.8412, 0.4149, 0.5216], ["O", 0.4256, 0.1964, 0.5213], ["O", 0.7657, 0.8116, 0.7687], ["Ga", 0.3103, 0.2185, 0.7669], ["Ga", 0.7237, 0.4873, 0.5536], ["Ga", 0.7483, 0.5396, 0.7788], ["Hf", 0.5473, 0.5624, 0.8589], ["O", 0.9067, 0.2718, 0.7571], ["O", 0.9229, 0.1442, 0.5135], ["O", 0.163, 0.0309, 0.5515], ["Ga", 0.3569, 0.825, 0.4783], ["Ga", 0.7995, 0.9002, 0.8281], ["Ga", 0.0007, 0.4126, 0.8387], ["N", 0.8707, 0.8824, 0.9759], ["O", 0.1282, 0.4883, 0.8117], ["Ga", 0.6746, 0.4833, 0.6911], ["O", 0.401, 0.5628, 0.8094], ["O", 0.1952, 0.7318, 0.7966], ["O", 0.1726, 0.1966, 0.7992], ["O", 0.5025, 0.4389, 0.6936], ["O", 0.4147, 0.3658, 0.6242], ["O", 0.6568, 0.0815, 0.5387], ["O", 0.8138, 0.0113, 0.8726], ["O", 0.6127, 0.5801, 0.5273], ["N", 0.9716, 0.4955, 0.891], ["O", 0.7422, 0.0539, 0.9529], ["Ga", 0.4689, 0.0197, 0.7208], ["Ga", 0.5247, 0.0663, 0.5021], ["O", 0.3833, 0.9085, 0.8802], ["O", 0.6188, 0.5965, 0.6515], ["Ga", 0.5072, 0.9921, 0.8578], ["O", 0.5776, 0.1272, 0.881], ["O", 0.6328, 0.629, 0.8061], ["O", 0.8967, 0.2852, 0.5823], ["O", 0.7072, 0.1442, 0.7313], ["Hf", 0.3329, 0.7908, 0.9198], ["N", 0.7736, 0.3448, 0.6761], ["Hf", 0.8662, 0.7445, 0.7171], ["O", 0.2554, 0.9371, 0.9553], ["O", 0.2109, 0.1603, 0.8909], ["N", 0.7459, 0.1061, 0.6338], ["Ga", 0.5191, 0.2453, 0.8375], ["Ga", 0.4714, 0.2915, 0.5718], ["O", 0.5146, 0.655, 0.7346], ["Ga", 0.642, 0.7054, 0.608], ["O", 0.776, 0.4527, 0.9623], ["N", 0.3822, 0.3734, 0.4355], ["O", 0.0223, 0.4813, 0.7218], ["O", 0.1444, 0.9577, 0.825], ["O", 0.9859, 0.2834, 0.9538], ["O", 0.0053, 0.7263, 0.7497], ["O", 0.6716, 0.8742, 0.6127], ["O", 0.9083, 0.7806, 0.8505], ["Hf", 0.8465, 0.9315, 0.6387], ["O", 0.7707, 0.5888, 0.7247], ["Ga", 0.096, 0.5967, 0.9204], ["Ga", 0.0986, 0.0986, 0.6828], ["Ga", 0.9321, 0.3505, 0.7075], ["O", 0.0808, 0.0522, 0.7379], ["O", 0.4613, 0.7738, 0.96], ["Ga", 0.3019, 0.7292, 0.6051], ["O", 0.618, 0.8916, 0.829], ["O", 0.0053, 0.6953, 0.9531], ["O", 0.5558, 0.0457, 0.4501], ["Ga", 0.6243, 0.0432, 0.5943], ["Hf", 0.1185, 0.584, 0.7601], ["O", 0.3723, 0.3807, 0.9855], ["N", 0.9248, 0.8447, 0.4312], ["Ga", 0.653, 0.1807, 0.9279], ["O", 0.0708, 0.0398, 0.4531], ["Ga", 0.7642, 0.9887, 0.7467], ["O", 0.7771, 0.62, 0.5866], ["O", 0.3965, 0.421, 0.5365], ["O", 0.7179, 0.7477, 0.4583], ["O", 0.4443, 0.6889, 0.492], ["Hf", 0.5685, 0.7843, 0.777], ["O", 0.7238, 0.2436, 0.4647], ["O", 0.232, 0.2247, 0.4635], ["O", 0.2837, 0.6527, 0.5545], ["O", 0.2086, 0.757, 0.4526], ["O", 0.6397, 0.3348, 0.5641], ["Hf", 0.2113, 0.9036, 0.7664], ["Ga", 0.8823, 0.3859, 0.9278], ["Ga", 0.8573, 0.6148, 0.866], ["O", 0.5355, 0.3881, 0.8645], ["O", 0.032, 0.9975, 0.641], ["Ga", 0.2366, 0.0989, 0.8426], ["Ga", 0.6716, 0.193, 0.6792], ["Ga", 0.6043, 0.6448, 0.4754], ["O", 0.3113, 0.331, 0.724], ["O", 0.866, 0.0267, 0.7914], ["Ga", 0.1474, 0.0658, 0.9291], ["N", 0.1725, 0.7122, 0.8829], ["O", 0.4822, 0.656, 0.5917], ["Ga", 0.9898, 0.3933, 0.5514], ["Ga", 0.8729, 0.9579, 0.9244], ["O", 0.6233, 0.6216, 0.9879], ["O", 0.4248, 0.9079, 0.6797], ["O", 0.5367, 0.2226, 0.9617], ["O", 0.779, 0.2679, 0.9019], ["O", 0.3911, 0.8378, 0.7651], ["Ga", 0.4395, 0.5882, 0.5388], ["Ga", 0.7373, 0.2655, 0.7683], ["O", 0.9221, 0.865, 0.5866], ["N", 0.3853, 0.8775, 0.4255], ["Ga", 0.0728, 0.8416, 0.8628], ["O", 0.5987, 0.9384, 0.7415], ["O", 0.4066, 0.6549, 0.882], ["O", 0.0404, 0.7602, 0.5152], ["Ga", 0.3351, 0.0194, 0.5607], ["O", 0.8791, 0.3821, 0.4265], ["Ga", 0.1191, 0.6586, 0.5472], ["Ga", 0.0316, 0.7367, 0.4611], ["Ga", 0.3593, 0.3285, 0.49], ["Hf", 0.434, 0.4729, 0.7545], ["Hf", 0.3607, 0.7367, 0.708], ["Ga", 0.4619, 0.5266, 0.6424], ["Ga", 0.2732, 0.6442, 0.8391], ["Ga", 0.3708, 0.0221, 0.6419], ["O", 0.0225, 0.5701, 0.4512], ["O", 0.1184, 0.7488, 0.6002], ["O", 0.87, 0.5179, 0.8157], ["O", 0.2603, 0.1385, 0.6635], ["O", 0.5017, 0.1589, 0.6852], ["O", 0.955, 0.2443, 0.8343], ["Ga", 0.0066, 0.1491, 0.7829], ["O", 0.883, 0.7394, 0.6543], ["Ga", 0.0898, 0.9207, 0.592]]}, "definitions": "The barrier for holes is the channel's valence edge less the insulator's, and that for electrons is the insulator's conduction edge less the channel's. By our own rule, the glass's valence edge passes over one filled level for every 20 anions, which in oxides usually puts it 0.2 to 0.7 eV under the highest, and with nitrogen can put it further. Its conduction edge passes over up to as many empty levels that are spread over fewer than ten atoms.", "notes_on_the_results": {"why_null": "Most of this design's stacks have no gap, so charge can cross their interfaces and pin the line-up. The mean barriers are left null, as are those of each stack with no gap."}, "run_times": ["r²SCAN and HSE06 on the channel's crystal in our DFT code (8 atoms): 26 s on 16 vCPUs (Intel Xeon).", "melt, quench and vibrations of the glass with PET-MAD, 6 runs (116 atoms): 2,248 to 2,426 s each on 4 vCPUs (AMD EPYC).", "r²SCAN relaxation of the glass in our DFT code, 6 runs (116 atoms): 146 to 1,427 s each on 16 vCPUs (AMD EPYC, Intel Xeon).", "levels of the glass in our DFT code, once with HSE06 and twice with dielectric-dependent PBE0, 6 runs (116 atoms): 472 to 779 s each on 16 vCPUs (AMD EPYC, Intel Xeon).", "melt and quench of the insulator on the channel with PET-MAD, 10 runs (242 atoms): 514 to 1,281 s each on 16 vCPUs (AMD EPYC, Intel Xeon).", "r²SCAN relaxation of the stack in our DFT code, 10 runs (242 atoms): 130 to 338 s each on 16 vCPUs (AMD EPYC, Intel Xeon)."]}